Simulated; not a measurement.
{"formula": "NaAg2NiF6", "space_group": "P2_1/c", "property": "relaxed structure and formation energy", "method": {"name": "r²SCAN+U (U = 2.4 eV on Ni)", "program": "dft", "known_error": "On oxides and halides with a U in our tests, it missed measured formation enthalpies by 0.03 eV per atom and volumes by 1% on average. Its competing phases and elements may have used any of our builds. Put on one zero, their energies agreed within 0.13 meV per atom in nine of ten, but about one magnetic run in fifty ended in another state."}, "notes": ["A learned potential took the relaxation's first steps, and DFT finished it. No distortion of lower symmetry was looked for, except any that an order of spins or orbitals brings, so the crystal may be unstable against one.", "The hull is built from a list of measured and predicted phases of these elements, in the same method. Most of those were relaxed by a learned potential and then loosely by DFT, which in a few left the potential's cell as it was.", "The energies of the metals with a U, and of O₂, F₂ and Cl₂, each have a shift that is fitted to measured formation enthalpies.", "In our tests on fluorides of Cr and Co, the method favoured the metal's higher valence by about 0.2 eV per metal atom, which bears on the energy above the hull.", "A label such as F1 counts that element's sites, in the structure's order.", "The formation energy is relative to bcc Na, fcc Ag, Ni's fitted energy and F₂'s fitted energy.", "Our list of phases has no other structure of this formula, so none was compared.", "r²SCAN+U can choose the wrong magnetic order, or give one to a crystal that really has none."], "caution": "Some of these results are doubtful; see the notes after them.", "structure": {"cell": {"a": 5.45, "b": 5.84, "c": 9.611, "beta": 123.62}, "sites": [["Na", "2a", 0, 0, 0], ["Ag", "4e", 0.2089, 0.0788, 0.732], ["Ni", "2d", 0.5, 0, 0.5], ["F", "4e", 0.1495, 0.1869, 0.4395], ["F", "4e", 0.2376, 0.7236, 0.414], ["F", "4e", 0.4156, 0.0759, 0.2695]], "relaxed_in": "r²SCAN+U (U = 2.4 eV on Ni)", "before_relaxation": {"source": "a calculated one from the Alexandria database", "space_group": "P2_1/c", "cell": {"a": 5.545, "b": 5.912, "c": 9.901, "beta": 123.5}, "sites": [["Na", "2a", 0, 0, 0], ["Ag", "4e", 0.2046, 0.0749, 0.7271], ["Ni", "2d", 0.5, 0, 0.5], ["F", "4e", 0.1529, 0.1877, 0.4403], ["F", "4e", 0.2337, 0.7267, 0.4111], ["F", "4e", 0.419, 0.0802, 0.2734]]}}, "values": {"formation_energy_eV_per_atom": -1.915, "energy_above_hull_meV_per_atom": 30, "band_gap_eV": 0.0, "states_at_fermi_level_per_eV_per_atom": 0.18, "unenhanced_sommerfeld_coefficient_mJ_per_K2_per_mol_of_atoms": 0.42, "density_g_per_cm3": 5.36, "volume_Å3_per_atom": 12.74, "magnetic_order": "ferromagnetic", "kind_of_order_is_decided_in_this_method": false, "net_moment_μB_per_formula_unit": 3.0, "dimensions_of_bonding": 3, "is_polar": false, "nearest_neighbours_Å": {"Ni–F": 1.99, "Na–F": 2.21, "Ag–F": 2.24}, "neighbours": {"Na": "6 F (2 at 2.21, 2 at 2.29 and 2 at 2.35 Å) [NaF₆ octahedron, angles 82 to 98°]", "Ag": "7 F at 2.24 to 2.72 Å [1 more F at 3.17 Å]", "Ni": "6 F (2 at 1.99, 2 at 2.01 and 2 at 2.05 Å) [NiF₆ octahedron]", "F1": "1 Ni at 1.99 Å, 1 Na at 2.21 Å and 3 Ag (1 at 2.32, 1 at 2.58 and 1 at 2.72 Å)", "F2": "1 Ni at 2.01 Å, 1 Na at 2.29 Å and 2 Ag at 2.33 and 2.43 Å", "F3": "1 Ni at 2.05 Å, 2 Ag at 2.24 Å and 1 Na at 2.35 Å"}, "shortest_distances_of_other_pairs_Å": {"Na–Ag": 3.08, "Ag–Ni": 3.25, "Ag–Ag": 3.83, "Na–Ni": 3.99}, "lowest_mixture_of_other_formulas": [{"formula": "NaNiF3", "space_group": "Pnma", "share_of_atoms": 0.5, "formation_energy_eV_per_atom": -2.61, "structure_is_from": "the Materials Project"}, {"formula": "Ag3F4", "space_group": "I-42d", "share_of_atoms": 0.35, "formation_energy_eV_per_atom": -1.253, "structure_is_by_analogy": true}, {"formula": "AgF2", "space_group": "Pbca", "share_of_atoms": 0.15, "formation_energy_eV_per_atom": -1.342, "structure_is_from": "the Materials Project"}], "energy_above_that_mixture_meV_per_atom": 30}, "notes_on_the_results": {"notes": ["The states at the Fermi level are averaged over about 0.1 eV. Its bands overlap so little that this average may be what gives it most of them, so they and the Sommerfeld coefficient are only rough.", "Through its 6 F, Na shares faces with 2 Ag, edges with 2 Ag, and corners with 4 Ag and 6 Ni. Through its 7 F, Ag shares a face with 1 Na, edges with 1 Na, 3 Ag and 3 Ni, and corners with 2 Na, 4 Ag and 1 Ni. Through its 6 F, Ni shares edges with 6 Ag, and corners with 6 Na and 2 Ag.", "The magnetic order is undecided, since the lowest states are too close to rank with confidence.", "Occupations of the d shells' natural orbitals, out of 1 for each spin, with U = 2.4 eV on Ni: Ni, majority 1.00 × 5 and minority 1.00 × 2, 0.99, 0.11, 0.10.", "The electrons with a U may settle in several states, and this is the lowest that a search found in this cell.", "It has no gap, as the valence and conduction bands overlap, by at least 0.09 eV.", "The crystal comes out as a metal with its U, which suits insulators: a U favours moments, and an order of charges or orbitals that would open a gap can be missed."]}, "run_times": {"relaxation_and_ground_state": ["The learned potential PET-OMat, first guess at the structure, which DFT may not use (20 atoms): 10 s on 4 vCPUs (Intel Xeon).", "r²SCAN+U single point, 5 runs (20 atoms): from 9 s (24 k-points, spin-polarised, light settings) to 36 s (96 k-points, light settings) on 4 vCPUs (Intel Xeon), summing to 1.7 min.", "r²SCAN+U single point, 18 runs (spin-polarised): from 14 s (20 atoms, 96 k-points, light settings) to 77 s (40 atoms, 180 k-points) on 16 vCPUs, summing to 9.9 min.", "r²SCAN+U search for the lowest filling of the orbitals, 2 runs (20 atoms, 12 k-points, spin-polarised, light settings): 12 s to 2.1 min each on 4 vCPUs (Intel Xeon).", "r²SCAN+U relaxation, 2 runs (spin-polarised): 57 s (20 atoms, 150 k-points, 6 steps) and 2.1 min (40 atoms, 180 k-points, 5 steps) on 16 vCPUs.", "r²SCAN+U single point, 7 runs (20 atoms, 96 k-points, spin-polarised, light settings): 49 s to 1.7 min each on 16 vCPUs (Intel Xeon), summing to 8.8 min.", "r²SCAN+U single point with band energies, 4 runs (20 atoms, 360 k-points, spin-polarised): from 25 s (bands at 52 k-points) to 65 s (bands at 226 k-points) on 16 vCPUs, summing to 3.2 min.", "Together these used 6.9 vCPU-hours."]}}